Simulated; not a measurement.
{"formula": "Ga7AlAs8", "space_group": "F-43m", "property": "a dopant's or impurity's charge states, levels and formation energy", "of": {"defect": "Pb on Ga's site", "site": ["Ga", "4a", 0, 0, 0]}, "series": ["Guests on Ga's site in Ga7AlAs8 (F-43m)", "Pb on Ga's site in different crystals"], "results": {"r²SCAN": {"method": {"name": "r²SCAN supercell at one k-point, searched from several starting structures in PBEsol, corrected for its size, and set against HSE06's band edges, with the energies of the states that are stable or nearly so from a larger supercell of 128 atoms at four k-points", "program": "VASP 6.6.1 for the supercells and the alignment of the band edges, and our DFT code for the host's permittivities, gap in HSE06 and competing phases, with our own scripts for the search, the relaxations and the size correction", "known_error": "As it's run here, 16 levels of single donors were 0.12 eV from measured ones on average, or 39% of their mean depth. It gave no value for 4 more, which may be the harder ones. The tests of the method as it's run here weren't blind: the calculation, and our rules for which values count, were refined after results on those cases had been seen, though nothing was fitted to them. With earlier builds and no larger supercell, a blind test missed our pass mark on 20 donors, whose depths were 0.15 eV from measured ones on average (75% of the mean depth). Formation energies were checked only for 8 interstitial 3d metals in Si, and were 0.43 eV (16%) from measured ones on average, and mostly too low.", "formation_energies": "They are VASP's, all shifted by under 0.01 eV, which is our DFT code's difference from it on single points at a charge of +1, each with its own elements. That is because VASP's PAW files here are lighter."}, "values": {"host_band_gap_in_HSE06_eV": 1.48, "stable_charges": [1, 0], "transition_levels": [{"charges": "+1/0", "above_valence_band_eV": 1.27, "below_conduction_band_eV": 0.21}], "formation_energy_with_fermi_level_at_valence_band_top_eV": {"+1": 0.2, "0": 1.47, "-1": 3.09}, "formation_energy_with_fermi_level_in_mid_gap_eV": 0.94, "growth_for_these_energies": {"favours_the_defect": "most", "chemical_potentials_from_elements_at_0_K_eV": {"Pb": -0.18, "Ga": -0.9}, "in_equilibrium_with": ["solid PbAs₇ (structure by analogy)", "solid Pb₃As₂ from Alexandria", "solid GaAs from the Materials Project"]}, "unpaired_electrons": {"+1": 0, "0": 1}, "capture_of_a_carrier": {"check_of_the_relaxation_energy": {"method": "r²SCAN in VASP, on its own structures, corrected for each cell's size", "in_the_first_supercell_at_one_k_point_eV": 0.14, "in_128_atoms_with_four_k_points_eV": 0.16}, "charge_before": 0, "captures": "hole", "zero_phonon_line_eV": 1.27, "relaxation_energy_eV": 0.14, "mean_phonon_energy_meV": 24, "huang_rhys_factor": 5.7, "classical_barrier_to_nonradiative_capture_eV": 2.31, "emission_peak_if_radiative_eV": 1.13, "emission_width_at_300_K_eV": 0.21}}, "bader_charges": {"method": "Bader's partition of r²SCAN's density in our DFT code, on VASP's structures and spins, in units of e. They are usually much smaller than formal charges.", "by_the_cell's_charge": {"+1": {"guest": 0.6, "atom_that_it_replaces": 0.77, "nearest_neighbours": [{"element": "As", "count": 4, "mean_charge": -0.67, "in_the_perfect_crystal": -0.77}]}, "0": {"guest": 0.58, "atom_that_it_replaces": 0.77, "nearest_neighbours": [{"element": "As", "count": 4, "mean_charge": -0.74, "in_the_perfect_crystal": -0.77}]}}}, "second_code": {"method": "Our DFT code repeated the stable states in r²SCAN as single points on VASP's structures and spins, with its own PAW files and its own energies of the elements. It then searched each for a lower electronic state, with the spin free and the atoms held. The structures, the band edges, any change in a larger supercell and any hydrogen-like estimate are taken from the first calculation, so those aren't checked.", "levels_above_valence_band": {"(+1/0)": {"VASP_eV": 1.27, "dft_eV": 1.28, "difference_as_percent_of_the_gap": 0.9}}, "formation_energy_from_the_elements_in_mid_gap": {"VASP_eV": 1.66, "dft_eV": 1.66, "difference_as_percent": 0.0}, "search_by_charge": {"+1": "It found no state more than 0.05 eV lower.", "0": "It found no state more than 0.05 eV lower."}}}, "HSE06": {"method": {"name": "HSE06 supercell at one k-point, with the atoms relaxed from where r²SCAN left them after a search in PBEsol, and corrected for its size, with r²SCAN's changes of energy in a larger supercell of 128 atoms at four k-points", "program": "Our DFT code, after the semilocal runs in VASP 6.6.1, with our own scripts for the search, the relaxations and the size correction", "known_error": "As it's run here, 19 levels of single donors were 0.10 eV from measured ones on average, or 32% of their mean depth. It gave no value for 1 more, which may be the harder ones. The tests of the method as it's run here weren't blind: the calculation, and our rules for which values count, were refined after results on those cases had been seen, though nothing was fitted to them. With an earlier build of VASP, no larger supercell and the atoms held, a blind test missed our pass mark on 20 donors, whose depths were 0.13 eV from measured ones on average (59% of the mean depth)."}, "values": {"host_band_gap_eV": 1.48, "stable_charges": [1, 0], "transition_levels": [{"charges": "+1/0", "above_valence_band_eV": 1.41, "below_conduction_band_eV": 0.08}]}}, "DD-RSH-CAM": {"method": {"name": "DD-RSH-CAM supercell at one k-point, with the atoms relaxed from where r²SCAN left them after a search in PBEsol, and corrected for its size, with r²SCAN's changes of energy in a larger supercell of 128 atoms at four k-points", "program": "Our DFT code, after the semilocal runs in VASP 6.6.1, with our own scripts for the search, the relaxations and the size correction", "known_error": "As it's run here, 20 levels of single donors were 0.15 eV from measured ones on average, or 50% of their mean depth, and mostly too deep. The tests of the method as it's run here weren't blind: the calculation, and our rules for which values count, were refined after results on those cases had been seen, though nothing was fitted to them. With an earlier build of VASP, no larger supercell and the atoms held, a blind test missed our pass mark on 17 donors, whose depths were 0.19 eV from measured ones on average (79% of the mean depth)."}, "values": {"host_band_gap_eV": 1.71, "stable_charges": [1, 0, -1], "transition_levels": [{"charges": "+1/0", "above_valence_band_eV": 1.48, "below_conduction_band_eV": 0.23}, {"charges": "0/-1", "above_valence_band_eV": 1.7, "below_conduction_band_eV": 0.01}]}}}, "formation_energy_from_the_elements_in_mid_gap": {"about": "The guest comes from its element at 0 K, and any atom that it replaces returns to its own, so no compound limits their chemical potentials. The Fermi level is in the middle of HSE06's gap, and each method has its own lowest charge there. The elements have r²SCAN's structures and magnetic orders in each method, but for weak moments and moves worth under 0.05 eV, and any change that r²SCAN found in a larger supercell is added in each. Unless it's noted otherwise, the r²SCAN and rev-vdW-DF2 values are VASP's, shifted by our DFT code's difference from it on single points in r²SCAN. The HSE06 value comes from the same code and supercells as its levels, with no dispersion forces. The rev-vdW-DF2 value comes from single points in VASP on r²SCAN's structures and spins, at each charge within 0.5 eV of the lowest in r²SCAN. HSE06's and rev-vdW-DF2's formation energies haven't been checked against measurements.", "r²SCAN": {"program": "VASP, shifted towards our DFT code", "charge": 1, "energy_eV": 1.66}, "HSE06": {"program": "our DFT code", "charge": 1, "energy_eV": 1.73, "by_charge_with_fermi_level_at_valence_band_top_eV": {"+1": 0.99, "0": 2.39}}, "rev-vdW-DF2": {"program": "VASP, shifted towards our DFT code", "charge": 1, "energy_eV": 1.73}, "agreement": {"on_the_sign": "they agree", "spread_eV": 0.07, "spread_as_percent_of_the_mean_size": 4}}, "explaining_quantities": {"about": "These are for the first supercell, and the charges that came out stable, except those whose energy is only an estimate. Each functional relaxes from the last one's structure, and stops once it's predicted to gain under 8 meV more (16 in r²SCAN, after its first step), so distances may be a few hundredths of an Å off its own minimum, or still the last one's. One k-point can split bonds that should be equal, by as much as 6% for a soft centre in a narrow gap, and so a splitting of that size doesn't show a real distortion. A guest's move off its site may be false too. Orbitals are Kohn–Sham ones at the supercell's one k-point, which misses the band edges, and count from that functional's own valence-band top with no correction for the cell's charge, so they aren't transition levels. The nearest atoms needn't all be bonded.", "host_band_edges_on_r²SCAN's_structure_with_the_mean_potentials_aligned": {"r²SCAN": {"valence_band_top_eV": 0.0, "conduction_band_bottom_eV": 1.06}, "HSE06": {"valence_band_top_eV": -0.17, "conduction_band_bottom_eV": 1.31}}, "host_static_permittivity_in_r²SCAN_principal_values": [13.1, 13.1, 13.1], "r²SCAN": {"moments_and_shares": "within VASP's atomic spheres", "nearest_atoms_of_the_replaced_atom_Å": {"As": [2.45, 2.46, 2.46, 2.46]}, "by_charge": {"+1": {"no_atom_moved_in_this_functional": true, "nearest_atoms_Å": {"As": [2.67, 2.67, 2.67, 2.67]}, "guest_off_its_site_Å": 0.05, "largest_move_of_a_host_atom_Å": 0.27, "the_cell's_moment_μB": 0, "highest_filled_orbital": {"eV": -0.24, "percent_on_the_guest": 1}, "lowest_empty_orbital": {"eV": 1.19, "percent_on_the_guest": 18}}, "0": {"nearest_atoms_Å": {"As": [2.72, 2.72, 2.72, 2.73]}, "guest_off_its_site_Å": 0.02, "largest_move_of_a_host_atom_Å": 0.28, "the_cell's_moment_μB": 1, "moment_on_the_guest_μB": 0.09, "highest_filled_orbital": {"eV": 1.03, "percent_on_the_guest": 20}, "lowest_empty_orbital": {"eV": 1.32, "percent_on_the_guest": 16}}}}, "HSE06": {"moments_and_shares": "Hirshfeld's and Voronoi's, in our DFT code", "nearest_atoms_of_the_replaced_atom_Å": {"As": [2.45, 2.46, 2.46, 2.46]}, "by_charge": {"+1": {"nearest_atoms_Å": {"As": [2.64, 2.64, 2.64, 2.64]}, "guest_off_its_site_Å": 0.04, "largest_move_of_a_host_atom_Å": 0.23, "the_cell's_moment_μB": 0, "highest_filled_orbital": {"eV": -0.27, "percent_on_the_guest": 1}, "lowest_empty_orbital": {"eV": 1.65, "percent_on_the_guest": 11}}, "0": {"nearest_atoms_Å": {"As": [2.7, 2.7, 2.7, 2.71]}, "guest_off_its_site_Å": 0.04, "largest_move_of_a_host_atom_Å": 0.26, "the_cell's_moment_μB": 1, "moment_on_the_guest_μB": 0.11, "highest_filled_orbital": {"eV": 1.21, "percent_on_the_guest": 14}, "lowest_empty_orbital": {"eV": 1.72, "percent_on_the_guest": 11}}}}, "DD-RSH-CAM": {"moments_and_shares": "Hirshfeld's and Voronoi's, in our DFT code", "nearest_atoms_of_the_replaced_atom_Å": {"As": [2.46, 2.46, 2.46, 2.46]}, "by_charge": {"+1": {"nearest_atoms_Å": {"As": [2.64, 2.64, 2.64, 2.64]}, "guest_off_its_site_Å": 0.05, "largest_move_of_a_host_atom_Å": 0.23, "the_cell's_moment_μB": 0, "highest_filled_orbital": {"eV": -0.27, "percent_on_the_guest": 1}, "lowest_empty_orbital": {"eV": 1.76, "percent_on_the_guest": 12}}, "0": {"nearest_atoms_Å": {"As": [2.69, 2.69, 2.7, 2.71]}, "guest_off_its_site_Å": 0.04, "largest_move_of_a_host_atom_Å": 0.25, "the_cell's_moment_μB": 1, "moment_on_the_guest_μB": 0.12, "highest_filled_orbital": {"eV": 1.25, "percent_on_the_guest": 13}, "lowest_empty_orbital": {"eV": 1.83, "percent_on_the_guest": 11}}, "-1": {"nearest_atoms_Å": {"As": [2.78, 2.78, 2.78, 3.06]}, "guest_off_its_site_Å": 0.59, "largest_move_of_a_host_atom_Å": 1.2, "the_cell's_moment_μB": 0, "highest_filled_orbital": {"eV": 0.79, "percent_on_the_guest": 9}, "lowest_empty_orbital": {"eV": 2.16, "percent_on_the_guest": 0}}}}}, "structure": {"host": {"relaxed_in": "r²SCAN", "relaxed_by": "our DFT code", "cell": {"a": 11.34}, "sites": [["Ga", "4a", 0, 0, 0], ["Ga", "24g", 0.0002, 0.25, 0.25], ["Al", "4b", 0.5, 0.5, 0.5], ["As", "16e", 0.3751, 0.3751, 0.3751], ["As", "16e", 0.875, 0.875, 0.875]], "starting_structure": "an ordered model of a disordered alloy, made by putting other elements into a structure from the Materials Project or the Crystallography Open Database and relaxing it with the learned potential PET-OMat"}, "defect_in_r²SCAN": {"supercell_vectors_Å": [[0.0, 11.34, 0.0], [-11.34, 0.0, 0.0], [0.0, 0.0, 11.34]], "the_16_nearest_atoms_from_the_guest_by_charge_Å": {"+1": [["As", 1.54, 1.54, -1.54], ["As", -1.57, 1.49, 1.57], ["As", 1.49, -1.57, 1.57], ["As", -1.57, -1.57, -1.49], ["Ga", 2.86, -0.05, -2.86], ["Ga", 2.86, 2.86, 0.05], ["Ga", -0.06, 2.86, -2.86], ["Ga", -0.01, 2.84, 2.9], ["Ga", -2.91, 2.84, 0.01], ["Ga", 2.84, -0.01, 2.9], ["Ga", 2.84, -2.9, 0.01], ["Ga", -0.01, -2.9, -2.84], ["Ga", -2.91, -0.01, -2.84], ["Ga", -0.07, -2.91, 2.91], ["Ga", -2.91, -2.91, 0.07], ["Ga", -2.91, -0.06, 2.91]], "0": [["As", -1.54, -1.55, -1.61], ["As", -1.55, 1.61, 1.55], ["As", 1.62, -1.55, 1.55], ["As", 1.58, 1.57, -1.58], ["Ga", -2.85, 0.02, 2.85], ["Ga", -2.85, -2.86, -0.02], ["Ga", 0.02, -2.86, 2.85], ["Ga", 0.01, 2.88, -2.9], ["Ga", -2.87, 0.01, -2.9], ["Ga", 2.89, 2.88, -0.01], ["Ga", 0.02, 2.9, 2.88], ["Ga", 2.91, 0.01, 2.87], ["Ga", -2.88, 2.9, -0.02], ["Ga", 0.02, -2.88, -2.9], ["Ga", 2.9, 0.0, -2.9], ["Ga", 2.91, -2.89, -0.02]]}}}, "notes": {"on all the methods": ["Charges from +1 to −1 were calculated, in a supercell of 64 atoms whose images lie 11.3 Å apart. There, at one mean-value k-point, away from Γ, VASP relaxed 51 defect structures with PBEsol, and then, with r²SCAN, the best at each charge that the defect held. A relaxation stops, often at its first step in the second functional, once it is predicted to gain under 4 meV more in the first or 8 meV in the second (16 after its first step), and that gain is counted. One that runs out of steps may have up to 50 meV left. The size correction (after Kumagai and Oba) uses a static permittivity of 13.1. Of the structures in PBEsol, 20 began from random distortions on the reported site, at charges of +1, 0 and −1. Where PBEsol left other forms near the best there, the lowest few were relaxed in r²SCAN too. Last, two in PBEsol began from the best structure of a nearby charge. That stage, with its finds carried to nearby charges, lowered the first supercell's own state by 0.50 eV at −1. Since the first supercell's size can decide between close structures, one more of them, at a charge of −1, was relaxed in r²SCAN in a larger one too. No clearly lower state came of that. Each of two sites of Ga had its own search through the charges. The numbers here are for the site Ga1, on which the defect costs least in r²SCAN, to within 0.05 eV, at a charge of 0.", "Spin–orbit coupling is left out, and could move a level in the 6p shell of Pb by half an eV or more, though hardly one in its 6s shell.", "The levels on the other site are only for information, and are from r²SCAN's energies in the first supercell, counted from HSE06's valence-band top.", "Only the nearest neighbours are listed, so longer bonds may be left out.", "An element's sites are numbered in the order in which the structure lists them.", "Every value leaves out spin–orbit coupling, which in r²SCAN narrows the host's gap by 0.10 eV (10%).", "The host was relaxed with its symmetry kept. On a coarser k-mesh that both codes took, VASP's gap with the supercell's PAW files differs from our DFT code's in HSE06 by −0.015 eV (−1.0%), and in DD-RSH-CAM by −0.066 eV (−3.8%). The conduction-band bottom is set by our DFT code's gap, so depths below it from VASP's cells would change by as much against VASP's own.", "DD-RSH-CAM's share of exact exchange comes from the electronic permittivity in r²SCAN, and wasn't made self-consistent. Fitted to the screening in the random-phase approximation on r²SCAN's bands, its inverse range is 1.20 Å⁻¹.", "The search can still miss a lower structure. In 91 settled defects of a random sample, twelve further random starting structures at each charge that they held lowered the least energy at some Fermi level by over 0.1 eV in 11, in r²SCAN's first supercell. The median of those falls was 0.4 eV (17% of the gap), and the largest 1.9 eV. Counting unstable charges too, 27 of 424 states fell by over 0.1 eV. This record's values include no such further random structures.", "To scale any error here, 0.1 eV is 6.7% of this crystal's gap in HSE06. The tests and other runs of ours that the methods' notes cite mostly used earlier builds of the programs."], "on r²SCAN": ["Aligned by the mean electrostatic potential, HSE06's valence-band top lies 0.17 eV below r²SCAN's, and its conduction-band bottom 0.25 eV above r²SCAN's, whose gap is 1.06 eV with the supercell's settings. Unless it is said below, a deep level stays put while those edges move, so its depth changes by that edge's shift.", "With r²SCAN, VASP also relaxed the states that are stable or nearly so in a larger supercell, of 128 atoms whose images lie 16.0 Å apart, and corrected them likewise. That changed their energies by −0.02 eV at +1, +0.06 eV at 0 and +0.21 eV at −1. In that cell they and the perfect crystal were last relaxed with four k-points in place of one, which by itself changed their energies by up to 0.01 eV. The results include those changes, while the structures and the relaxation that follows a capture are the first cell's. Any other charge takes the change of the nearest one that was repeated. Counting from the valence-band top, the first cell alone gave (+1/0) at 1.19 eV; (0/−1) at 1.47 eV.", "No negative state was found to be stable in the gap (though the crossing (0/−1) lies only 0.14 eV inside the conduction band).", "At a charge of +1, it has 4 As at 2.67 Å, where Ga had 4 As at 2.46 Å. At a charge of 0, with one unpaired electron and 69% of the atoms' spin on one Pb and four As, it has 4 As at 2.72 Å, where Ga had 4 As at 2.46 Å.", "At a charge of −1 it or the atoms near it can rearrange, but the best such structure that was found misses being stable by 0.14 eV where it comes nearest: it has 4 As at 2.80 to 3.06 Å, where Ga had 4 As at 2.46 Å, and lies 0.5 Å off the site, and one As atom has moved 1.2 Å away from the defect's site.", "These energies put the crystal 2 meV per atom above its competing phases of other formulas, which is within the functional's error, so it is taken as level with them, which narrows the chemical potentials' range or fixes them.", "At a charge of 0 the defect can capture a hole from the valence-band top, which frees 1.27 eV. The atoms then move, by 2.1 amu^½ Å in mass-weighted distance, and give 0.14 eV to phonons, so the emission peaks at 1.13 eV. By the forces that set off that motion, the phonons' mean energy is 24 meV, and so the Huang–Rhys factor is 5.7. That makes the band 0.14 eV wide at half its height in the cold, and 0.21 eV at 300 K. The two states' parabolas cross 2.3 eV up, which is the classical barrier to capture without light. Any error in HSE06's gap passes into these energies. Stiff modes rule the phonons' mean energy, so the Huang–Rhys factor is a lower bound. In our tests of an earlier version of this method in GaN, emission peaks were 0.15 to 0.9 eV too low, or 4 to 26% of its gap.", "The chemical potentials rest on energies at 0 K in r²SCAN, by our DFT code, of the elements, the host and any competing phases, each relaxed within its symmetry and searched for lower magnetic states in small cells. Those phases were picked from lists of known and predicted crystals by earlier calculations and learned potentials' estimates, so one may have been missed. Unmeasured cells that seem to be only the host with a little of the guest weren't counted.", "The potentials depend on a compound of which our lists have no measured structure. If it isn't really so stable, the defect would usually cost less."], "on HSE06": ["Our DFT code then relaxed the perfect cell and three of the defect's structures in HSE06, on the same lattice. The perfect cell's atoms hardly moved. That hardly changed the gap.", "At each structure's end our DFT code searched for a lower electronic state, with the net spin free. The atoms were held in that search, so it can miss a state that is lower only once they have moved. For the states that count it found none more than 0.03 eV lower.", "With r²SCAN, VASP also relaxed the states that are stable or nearly so in a larger supercell, of 128 atoms whose images lie 16.0 Å apart, and corrected them likewise. That changed their energies by −0.02 eV at +1, +0.06 eV at 0 and +0.21 eV at −1. In that cell they and the perfect crystal were last relaxed with four k-points in place of one, which by itself changed their energies by up to 0.01 eV. HSE06 wasn't run in that cell, and its energies at those charges are given the same changes. Any other charge takes the change of the nearest one that was repeated.", "As the Fermi level rises through the gap, the defect's charge goes from +1 to 0. (+1/0) lies 1.41 eV above the valence-band top and 0.08 eV below the conduction-band bottom. No negative state was found to be stable in the gap (though the crossing (0/−1) lies only 0.18 eV inside the conduction band).", "Counting from the valence-band top, the study from r²SCAN's energies, in the same gap, has (+1/0) at 1.27 eV.", "At a charge of +1, it has 4 As at 2.64 Å, where Ga had 4 As at 2.46 Å. At a charge of 0, with one unpaired electron and 60% of the atoms' spin on four As and one Pb, it has 4 As at 2.70 Å, where Ga had 4 As at 2.46 Å.", "At a charge of −1 it can rearrange, but the best such structure that was found misses being stable by 0.18 eV where it comes nearest: it has 4 As at 2.77 to 3.04 Å, where Ga had 4 As at 2.46 Å, and lies 0.6 Å off the site, and one As atom has moved 1.2 Å away from the defect's site.", "The defect's own relaxation in HSE06 gained 0.01 eV at +1, 0.01 eV at 0 and 0.01 eV at −1."], "on DD-RSH-CAM": ["Our DFT code then relaxed the perfect cell and three of the defect's structures in DD-RSH-CAM, on the same lattice. The perfect cell's atoms moved by up to 0.01 Å, which gained 0.00 eV, and the defect's structures were given the same moves beforehand. The valence-band top and the gap of 1.71 eV are DD-RSH-CAM's by our DFT code for the crystal's own cell, whose atoms were relaxed likewise, but on a k-mesh and with its symmetry kept. That hardly changed the gap. DD-RSH-CAM's share of exact exchange falls from 100% at short range to 9% at long range, which is the inverse of the crystal's electronic permittivity, and is half way between at 0.4 Å.", "At each structure's end our DFT code searched for a lower electronic state, with the net spin free. The atoms were held in that search, so it can miss a state that is lower only once they have moved. For the states that count it found none more than 0.03 eV lower.", "With r²SCAN, VASP also relaxed the states that are stable or nearly so in a larger supercell, of 128 atoms whose images lie 16.0 Å apart, and corrected them likewise. That changed their energies by −0.02 eV at +1, +0.06 eV at 0 and +0.21 eV at −1. In that cell they and the perfect crystal were last relaxed with four k-points in place of one, which by itself changed their energies by up to 0.01 eV. DD-RSH-CAM wasn't run in that cell, and its energies at those charges are given the same changes. Any other charge takes the change of the nearest one that was repeated.", "Counting from the valence-band top, the study from r²SCAN's energies, in HSE06's gap of 1.5 eV, has (+1/0) at 1.27 eV. That puts (+1/0) 0.21 eV below HSE06's conduction-band bottom.", "At a charge of +1, it has 4 As at 2.64 Å, where Ga had 4 As at 2.46 Å. At a charge of 0, with one unpaired electron and 58% of the atoms' spin on four As and one Pb, it has 4 As at 2.70 Å, where Ga had 4 As at 2.46 Å. At a charge of −1, it has 4 As at 2.78 to 3.06 Å, where Ga had 4 As at 2.46 Å, and lies 0.6 Å off the site, and one As atom has moved 1.2 Å away from the defect's site.", "The defect's own relaxation in DD-RSH-CAM gained 0.01 eV at +1, 0.01 eV at 0 and 0.02 eV at −1.", "By the forces that set off that motion, the phonons' mean energy is 26 meV, and so the Huang–Rhys factor is 5.3. That makes the band 0.14 eV wide at half its height in the cold, and 0.21 eV at 300 K. The two states' parabolas cross 3.3 eV up, which is the classical barrier to capture without light. Any error in DD-RSH-CAM's gap passes into these energies. Stiff modes rule the phonons' mean energy, so the Huang–Rhys factor is a lower bound. This hybrid's light, as it's calculated here, wasn't checked against measurement.", "The charge 0 is stable by only 0.11 eV, which is within this method's error, so it may not be stable at all. The level (0/−1) lies so near the conduction-band bottom that the charge −1 may not be stable."]}, "run_times": ["HSE06 single point, with a search for lower states, in our DFT code (64 atoms): 180 s on 8 vCPUs (AMD EPYC).", "HSE06 relaxation, with a search for lower states, in our DFT code, 4 runs (64 atoms): 117 to 640 s each on 8 vCPUs (AMD EPYC, Intel Xeon).", "HSE06 band edges of the host in our DFT code, 2 runs (16 atoms): 17 to 40 s each on 16 vCPUs (AMD EPYC, Intel Xeon).", "HSE06 relaxation of the host's own cell in our DFT code (16 atoms): 37 s on 16 vCPUs (Intel Xeon).", "DD-RSH-CAM single point, with a search for lower states, in our DFT code, 2 runs (64 atoms): 255 to 259 s each on 8 vCPUs (AMD EPYC, Intel Xeon).", "DD-RSH-CAM relaxation, with a search for lower states, in our DFT code, 4 runs (64 atoms): 169 to 807 s each on 8 vCPUs (AMD EPYC, Intel Xeon).", "DD-RSH-CAM band edges of the host in our DFT code (16 atoms): 20 s on 16 vCPUs (AMD EPYC).", "DD-RSH-CAM relaxation of the host's own cell in our DFT code (16 atoms): 61 s on 8 vCPUs (AMD EPYC).", "DD-RSH-CAM band edges of the host in our DFT code (16 atoms): 48 s on 8 vCPUs (AMD EPYC).", "HSE06 single point of a reference in our DFT code, 2 runs (1 to 4 atoms): 15 to 23 s each on 8 vCPUs (AMD EPYC).", "r²SCAN single point, with a search for lower states, in our DFT code, 3 runs (64 atoms): 52 to 168 s each on 8 vCPUs (AMD EPYC, Intel Xeon).", "r²SCAN single point of a reference in our DFT code, 2 runs (1 to 4 atoms): 4 s each on 8 vCPUs (AMD EPYC, Intel Xeon)."]}